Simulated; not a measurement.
{"formula": "Ba8Bi3PI4", "space_group": "R-3m", "property": "electric field gradients and quadrupole couplings", "method": {"name": "r²SCAN+rVV10", "program": "dft", "known_error": "In our tests on 74 crystals, 83 quadrupole couplings of various elements lay typically 10% from the measured ones, and within 25% four times in five, though small ones can be far off."}, "notes": ["The gradients are for atoms at rest. Vzz is the tensor's principal value of largest size. A coupling is the size of eQVzz/h, for the isotope's tabulated quadrupole moment Q (Stone, IAEA, INDC(NDS)-0833, 2021, and for Bi arXiv:2503.19488). A site's number counts its element's sites in the structure's order. The gradients are calculated with harder PAW data than usual, which can change the gradients at elements other than Bi by about a tenth.", "Spin–orbit coupling is left out, which can move the gradients at and beside Bi and I. In our tests it moved some heavy elements' by next to nothing, and Bi's in Bi₂Se₃ by over half.", "The remaining notes are on the crystal's structure and ground state.", "The ground state's two gaps alone don't show whether spin–orbit coupling has inverted the bands.", "Without spin–orbit coupling, the gap in r²SCAN+rVV10 of a compound of Pb, Bi or Po can be far wider than the real one, as it is in PbTe and Bi₂Te₃.", "With spin–orbit coupling a gap in r²SCAN+rVV10 is usually too narrow, unless the bands are inverted, so it needn't be nearer the real one than the gap without."], "structure": {"cell": {"a": 10.02, "c": 24.635}, "sites": [["Ba", "6c", 0, 0, 0.241], ["Ba", "18h", 0.1591, 0.8409, 0.5713], ["Bi", "9d", 0.5, 0, 0.5], ["P", "3b", 0, 0, 0.5], ["I", "3a", 0, 0, 0], ["I", "9e", 0.5, 0, 0]], "relaxed_in": "r²SCAN+rVV10", "starting_structure": "a calculated one from the Alexandria database"}, "values": {"sites": {"Ba1": {"Vzz_1e21_V_per_m2": 3.43, "asymmetry": 0.0, "isotope": "137Ba", "quadrupole_coupling_size_MHz": 19.6, "highest_NQR_line_MHz": 9.79}, "Ba2": {"Vzz_1e21_V_per_m2": 3.79, "asymmetry": 0.39, "isotope": "137Ba", "quadrupole_coupling_size_MHz": 21.6, "highest_NQR_line_MHz": 11.1}, "Bi": {"Vzz_1e21_V_per_m2": 11.1, "asymmetry": 0.46, "Vzz_axis": "at 53° to its shortest bond (to Ba)", "isotope": "209Bi", "quadrupole_coupling_size_MHz": 114, "highest_NQR_line_MHz": 18.6}, "P": {"Vzz_1e21_V_per_m2": 1.3, "asymmetry": 0.0}, "I1": {"Vzz_1e21_V_per_m2": -5.57, "asymmetry": 0.0, "isotope": "127I", "quadrupole_coupling_size_MHz": 92.7, "highest_NQR_line_MHz": 27.8}, "I2": {"Vzz_1e21_V_per_m2": 3.89, "asymmetry": 0.61, "isotope": "127I", "quadrupole_coupling_size_MHz": 64.7, "highest_NQR_line_MHz": 18.3}}}, "ground_state": {"method": "r²SCAN+rVV10", "program": "dft", "energy_above_hull_meV_per_atom": 13, "magnetic_order": "none"}, "notes_on_the_results": {"notes": ["By Löwdin's projections, Bi's p orbital along the axis of Vzz holds 1.35 electrons, and the two across it 1.33 each on average. These counts move charge from anions to cations, so they compare only between sites with like neighbours, and to about 0.03 electron. In our tests an imbalance of under 0.2 electron followed the gradient poorly."]}, "run_times": {"this_property": ["r²SCAN+rVV10 single point with electric field gradients (16 atoms, 4×4×4 k-mesh, 800 eV cutoff): 39 s on 16 vCPUs (Intel Xeon).", "r²SCAN+rVV10 single point (16 atoms, 4×4×4 k-mesh): 1.7 min on 4 vCPUs (Intel Xeon).", "Together these used 17 vCPU-minutes."]}}